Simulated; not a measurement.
{"formula": "As2Se3", "space_group": "P2_1/c", "property": "surface energy and band edges", "of": {"face": "(0 2 1)", "termination": "2 Se, with As at 0.51 Å beneath it as cut"}, "method": {"name": "r²SCAN+rVV10 on a slab, with HSE06 for the band edges that are marked so", "program": "dft", "known_error": "In our tests on ten faces, ionisation energies were on average 0.4 eV off in HSE06 and 0.8 in r²SCAN, and up to 1.1 and 1.7 too low (MgO), and seven faces' affinities 0.3 and 0.4 eV off on average, and up to 0.9 and 1.2; the surface energy is untested."}, "notes": ["The band edges are the crystal's own, and leave out the face's states in the gap.", "Layers, chains or molecules can stay where the learned potential left them, with forces under the limit, so the outer atoms' moves are unsure.", "The cut breaks 3.5 As–Se (2.39 to 2.41 Å) bonds per nm², for the two new faces together.", "The slab is bare and stoichiometric. A learned potential (PET-OMat) chose its cut and starting positions, from which r²SCAN+rVV10 relaxed it, with its middle held. A reconstruction may have been missed.", "The remaining notes are on the crystal's structure and ground state.", "The gap in r²SCAN+rVV10 is typically 20 to 30% too narrow, by our tests."], "caution": "Some of these results are doubtful; see the notes after them.", "values": {"surface_energy_J_per_m2": 0.37, "ionisation_energy_eV": 5.91, "electron_affinity_eV": 4.41, "ionisation_energy_hse06_eV": 6.18, "electron_affinity_hse06_eV": 4.19, "gap_at_face_eV": 1.02, "empty_surface_states_below_conduction_bottom_eV": 0.48, "tensile_surface_stress_averaged_over_directions_N_per_m": 0.5, "outer_atoms_move_out_from_slab_middle_A": {"Se": -0.01}}, "structure": {"cell": {"a": 4.327, "b": 10.001, "c": 12.799, "beta": 109.23}, "sites": [["As", "4e", 0.1074, 0.1756, 0.4892], ["As", "4e", 0.374, 0.1972, 0.7646], ["Se", "4e", 0.1291, 0.6195, 0.5972], ["Se", "4e", 0.3164, 0.0914, 0.3468], ["Se", "4e", 0.4409, 0.7022, 0.3782]], "relaxed_in": "r²SCAN+rVV10", "starting_structure": "a measured one from the Crystallography Open Database", "slab": {"atoms": 100, "thickness_A": 23.1, "surface_cell": {"a": 4.33, "b": 26.16, "gamma": 90.5}}}, "ground_state": {"method": "r²SCAN+rVV10", "program": "dft", "energy_above_hull_meV_per_atom": 0, "magnetic_order": "none"}, "notes_on_the_results": {"notes": ["Relaxing moves Se atoms by up to 1.3 Å, so the values are of a face that has rearranged, and may no longer end as it was cut.", "Another cut of this face gives 0.45 J/m²."]}, "run_times": {"this_property": ["The learned potential PET-OMat, first guess at the structure, which DFT may not use (20 atoms): 9 s on 4 vCPUs (Intel Xeon).", "The learned potential PET-OMat, screening and relaxations of candidate slabs, 2 runs (at most 128 atoms): 3.3 min (1 face) and 12 min (14 faces) on 16 vCPUs (AMD EPYC).", "r²SCAN+rVV10 relaxation in a fixed cell, 7 runs (cell with vacuum): from 33 s (40 atoms, 8 k-points, 5 steps) to 5.5 min (100 atoms, 18 k-points, 8 steps) on 16 vCPUs (AMD EPYC), summing to 16 min.", "r²SCAN+rVV10 single point, 11 runs: from 11 s (40 atoms, 3 k-points, cell with vacuum) to 5.8 min (100 atoms, 39 k-points, cell with vacuum) on 16 vCPUs (AMD EPYC), summing to 17 min.", "r²SCAN+rVV10 single point (20 atoms, 30 k-points): 21 s on 4 vCPUs (AMD EPYC).", "r²SCAN+rVV10 single point with band energies, 3 runs: from 9 s (20 atoms, 45 k-points, bands at 1 k-point) to 4.2 min (100 atoms, 14 k-points, bands at 16 k-points, cell with vacuum) on 16 vCPUs (AMD EPYC), summing to 5.5 min.", "r²SCAN+rVV10 single point with band energies (20 atoms, 12 k-points, bands at 1 k-point): 16 s on 4 vCPUs (AMD EPYC).", "HSE06 single point with band energies (20 atoms, 45 k-points, bands at 4 k-points): 68 s on 32 vCPUs (AMD EPYC).", "HSE06 single point (40 atoms, 3 k-points, cell with vacuum): 11 min on 16 vCPUs (AMD EPYC).", "HSE06 single point, 2 runs (60 atoms, cell with vacuum): 82 min (4 k-points) and 1.9 h (5 k-points) on 32 vCPUs (Intel Xeon).", "Together these used 122 vCPU-hours.", "These runs were for 3 cuts of its faces together."]}}